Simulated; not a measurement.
{"series": "Loss of Me from MMe2I as a radical, in the gas", "what_changes": "the central atom, M", "about": "These values are gathered from the members' own records, and the series may have further members that aren't given here. A pair of members is compared in the methods that have both. The methods disagree on it if two put it in opposite orders, each by more than any stated margin, and it's otherwise too close to tell if one is within that margin. Signs are counted likewise. A percentage is null where the mean size is within the margin. Agreement between methods doesn't show that they're right.", "quantities": [{"quantity": "the reaction's enthalpy at 298 K, in kJ/mol", "methods_and_checks": ["Single points, in Gaussian bases, on PBE0-D3(BJ) structures, with shared vibrational and spin–orbit terms. CCSD(T) is in a triple-zeta basis, with MP2's correction to quadruple zeta. A member may never have been made. The check that follows covers only the members that are marked as within it. On 36 measured main-group bond enthalpies (nearly all to H, halogens or alkyls, and none of them to Ga or In), ωB97M-V is off by a mean of 10 kJ/mol (3.1%), and passes the marks that were set beforehand."], "members": [{"member": "BMe2I", "ωB97M-V": 443.4, "PBE0-D3(BJ)": 423.9, "r²SCAN-D4": 400.9, "ωB97M(2)": 440.4, "CCSD(T)": 429.1}, {"member": "AlMe2I", "ωB97M-V": 349.2, "PBE0-D3(BJ)": 326.2, "r²SCAN-D4": 313.0, "ωB97M(2)": 345.8, "CCSD(T)": 339.1}, {"member": "GaMe2I", "ωB97M-V": 306.8, "PBE0-D3(BJ)": 296.6, "r²SCAN-D4": 281.0, "ωB97M(2)": 312.8, "CCSD(T)": 309.7}, {"member": "InMe2I", "ωB97M-V": 261.6, "PBE0-D3(BJ)": 247.4, "r²SCAN-D4": 229.4, "ωB97M(2)": 262.9, "CCSD(T)": 256.3}], "agreement": {"margin": 4.0, "all methods": {"on_each_member's_sign": {"agree": 4, "disagree": 0}, "on_each_pair's_order": {"agree": 6, "disagree": 0}}, "PBE0-D3(BJ) against ωB97M-V": {"on_each_member's_sign": {"agree": 4, "disagree": 0}, "on_each_pair's_order": {"agree": 6, "disagree": 0}, "mean_difference": -16.7, "mean_absolute_difference_as_percent_of_the_mean_size": 4.9, "mean_absolute_difference_in_changes_between_members_as_percent_of_their_mean_size": 7.4}, "r²SCAN-D4 against ωB97M-V": {"on_each_member's_sign": {"agree": 4, "disagree": 0}, "on_each_pair's_order": {"agree": 6, "disagree": 0}, "mean_difference": -34.2, "mean_absolute_difference_as_percent_of_the_mean_size": 10.0, "mean_absolute_difference_in_changes_between_members_as_percent_of_their_mean_size": 9.2}, "ωB97M(2) against ωB97M-V": {"on_each_member's_sign": {"agree": 4, "disagree": 0}, "on_each_pair's_order": {"agree": 6, "disagree": 0}, "mean_difference": 0.225, "mean_absolute_difference_as_percent_of_the_mean_size": 1.0, "mean_absolute_difference_in_changes_between_members_as_percent_of_their_mean_size": 5.5}, "CCSD(T) against ωB97M-V": {"on_each_member's_sign": {"agree": 4, "disagree": 0}, "on_each_pair's_order": {"agree": 6, "disagree": 0}, "mean_difference": -6.7, "mean_absolute_difference_as_percent_of_the_mean_size": 2.4, "mean_absolute_difference_in_changes_between_members_as_percent_of_their_mean_size": 9.6}}}, {"quantity": "the length of the bond that breaks, in Å", "methods_and_checks": ["Relaxed in PBE0-D3(BJ), in the DFT code. On 33 measured gas-phase bond lengths, PBE0-D3(BJ) is off by a mean of 0.009 Å (0.5%), and passes the marks that were set beforehand."], "members": [{"member": "BMe2I", "PBE0-D3(BJ)": 1.554}, {"member": "AlMe2I", "PBE0-D3(BJ)": 1.942}, {"member": "GaMe2I", "PBE0-D3(BJ)": 1.946}, {"member": "InMe2I", "PBE0-D3(BJ)": 2.14}]}]}